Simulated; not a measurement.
{"formula": "CeAgGe", "space_group": "P6_3mc", "property": "Bader charges", "method": {"name": "r²SCAN, with Bader's analysis of the density", "program": "our DFT code", "known_error": "In our tests on over 100 crystals, our DFT code's and VASP's mean charges of an element differed by 0.01 e in the median, and by about 0.3 e at most, in perchlorates, where our DFT code's match a calculation with all the electrons."}, "notes": ["A Bader charge is not an oxidation state: in a salt it's usually smaller, and in an alloy it also counts how the atoms share the space.", "Our own script averages the atoms' charges, and gives any maximum of the density on a bond between two like atoms of a non-metal or metalloid to those atoms.", "The remaining notes are on the crystal's structure and ground state.", "r²SCAN leaves the 4f electron of trivalent Ce at the Fermi level, which can make an insulator a metal. A partly filled 4f shell has several states in r²SCAN, and a calculation can end in one that is up to 0.1 eV per atom above the lowest.", "In our tests on intermetallic compounds and pnictides of trivalent Ce, HSE06 closed so narrow a gap in about half, and widened it in most others. So the gap in r²SCAN can be too wide as well as too narrow, and the crystal may be a metal.", "r²SCAN can choose the wrong magnetic order, or give one to a crystal that really has none."], "structure": {"cell": {"a": 4.55, "c": 7.745}, "sites": [["Ce", "2a", 0, 0, 0], ["Ag", "2b", "1/3", "2/3", 0.2291], ["Ge", "2b", "1/3", "2/3", 0.7869]], "relaxed_in": "r²SCAN", "starting_structure": "a measured one from the Crystallography Open Database"}, "values": {"mean_charges_e": {"Ce": 1.51, "Ag": -0.56, "Ge": -0.95}, "mean_basin_volumes_Å3": {"Ce": 21.8, "Ag": 22.5, "Ge": 25.1}}, "ground_state": {"method": "r²SCAN", "program": "our DFT code", "energy_above_hull_meV_per_atom": 0, "magnetic_order": "antiferromagnetic"}, "run_times": {"this_property": ["Our DFT code, r²SCAN single point with Bader charges (12 atoms, 504 k-points, spin-polarised): 2.0 min on 16 vCPUs (AMD EPYC)."]}}